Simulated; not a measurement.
{"formula": "Ba2ZnN", "space_group": "Pnma", "property": "plasma frequency and Fermi velocity", "method": {"name": "r²SCAN+rVV10", "program": "The DFT code and BoltzTraP2 26.3.1", "known_error": "In our tests on 28 metals, its plasma frequencies missed the measured ones by 13% in the median and were mostly too high, most of all in the magnets Fe and FeSn, at 1.7 and 2.6 times the measured."}, "notes": ["BoltzTraP2 interpolated the bands from 555 irreducible k-points. The sums over the Fermi surface are at 300 K, without spin–orbit coupling. The plasma frequency is Drude's, unscreened. All electrons are taken to have one mean free path λ, which isn't calculated. Correlations that make electrons heavier are left out."], "structure": {"cell": {"a": 7.773, "b": 5.537, "c": 10.737}, "sites": [["Ba", "4c", 0.0402, 0.25, 0.2018], ["Ba", "4c", 0.1353, 0.25, 0.5816], ["Zn", "4c", 0.2112, 0.25, 0.9151], ["N", "4c", 0.3344, 0.25, 0.0701]], "relaxed_in": "r²SCAN+rVV10", "starting_structure": "a calculated one from the Alexandria database"}, "values": {"plasma_frequency_eV": 1.93, "rms_fermi_velocity_1e5_m_per_s": 3.01, "resistivity_times_mean_free_path_1e-16_ohm_m2": 41.8, "lowest_plasma_frequency_eV": 1.72, "highest_plasma_frequency_eV": 2.09, "resistivity_times_mean_free_path_along_best_axis_1e-16_ohm_m2": 37.5, "resistivity_times_mean_free_path_along_worst_axis_1e-16_ohm_m2": 47.7}, "ground_state": {"method": "r²SCAN+rVV10", "program": "dft", "energy_above_hull_meV_per_atom": 85, "magnetic_order": "none"}, "notes_on_the_results": {"notes": ["The plasma frequency is 2.09 eV along b, 1.95 along a and 1.72 along c, with a root mean square of 1.93. On their own k-mesh, these sums have 0.45 states per eV and atom at the Fermi level.", "The resistivity times λ is 37.5 × 10⁻¹⁶ Ω m² along b, 41.5 along a and 47.7 along c, with a harmonic mean of 41.8."]}, "run_times": {"this_property": ["r²SCAN+rVV10 single point with band energies, 7 runs (16 atoms, 96 k-points): from 9 s (bands at 40 k-points) to 31 s (bands at 555 k-points) on 16 vCPUs, summing to 2.6 min.", "BoltzTraP2, band interpolation and Boltzmann transport, 4 runs (16 atoms): from 3 s (6 bands, 96 irreducible k-points) to 5 s (6 bands, 555 irreducible k-points) on 4 vCPUs (AMD EPYC), summing to 16 s.", "Together these used 42 vCPU-minutes."]}}